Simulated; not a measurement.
{"formula": "K3ReClF6", "space_group": "P4/mbm", "property": "magnetic ordering temperature, exchange couplings and magnons", "method": {"name": "r²SCAN fit to collinear orders' energies, with a classical Monte Carlo", "program": "The DFT code and UppASD 6.0.2", "known_error": "On insulators in our tests, it came within a quarter of the measured ordering temperature for 8 of 17, and was mostly too high."}, "notes": ["These values belong to the calculated collinear order, which may well not be the real one, and another order would have others.", "The couplings are from the energies of collinear orders, with the relaxed crystal held. 13 runs were made, in cells of up to 44 atoms. The k-meshes have 12 to 24 points.", "The model leaves out anisotropy, which can hold a collinear order against a small gain.", "The Curie–Weiss temperature is much rougher than an ordering temperature, and can have the wrong sign where couplings compete.", "A coupling's neighbours are the number of such pairs that an atom of its first site has, on average.", "With the same couplings, quantum spins S would have mean-field and Curie–Weiss temperatures (S + 1)/S times as large as these classical ones.", "The values leave out spin–orbit coupling.", "The remaining notes are on the crystal's structure and ground state.", "With spin–orbit coupling a gap in r²SCAN is usually too narrow, so it needn't be nearer the real one than the gap without.", "The magnetic orders were compared without spin–orbit coupling, which is strong on Re, and can change which is lowest.", "r²SCAN can choose the wrong magnetic order, or give one to a crystal that really has none."], "caution": "Some of these results are doubtful; see the notes after them.", "structure": {"cell": {"a": 8.187, "c": 5.991}, "sites": [["K", "2a", 0, 0, 0], ["K", "4h", 0.178, 0.678, 0.5], ["Re", "2d", 0, 0.5, 0], ["Cl", "2b", 0, 0, 0.5], ["F", "4g", 0.1693, 0.6693, 0], ["F", "8k", 0.3859, 0.8859, 0.2427]], "relaxed_in": "r²SCAN", "starting_structure": "a calculated one from the Materials Project"}, "values": {"curie_temperature_K": null, "mean_field_temperature_K": null, "curie_weiss_temperature_K": -1.3, "model_keeps_the_order": false, "magnon_bandwidth_meV": null, "mean_spins_with_what_they_induce_μB": {"Re": 3.0}, "chief_couplings": [{"pair": "Re–Re", "distance_Å": 5.79, "neighbours": 4, "J_meV": 0.03}, {"pair": "Re–Re", "distance_Å": 5.99, "neighbours": 2, "J_meV": -0.22}]}, "ground_state": {"method": "r²SCAN", "program": "dft", "energy_above_hull_meV_per_atom": 22, "magnetic_order": "ferromagnetic", "kind_of_order_is_decided_in_this_method": false}, "notes_on_the_results": {"notes": ["They are fitted to E = −Σ J e·e over pairs of unit vectors, so a positive J favours parallel spins. There are 4 couplings, out to 8.3 Å, which take in those of longer bonds. Of the couplings, 2 are too small to tell from none, and taken as none. The fit misses the energies by 0.00 meV per spin, where those energies span 0.57 meV per spin. One of the orders lies 0.45 meV per spin below the calculated order.", "All of one atom's couplings add up to: Re −0.33 meV.", "Cooled in UppASD, the model ends in another collinear order, 0.45 meV per spin below this order. In that state the Re–Re pairs at 5.99 Å that are parallel in this order have a mean cosine of −1.00.", "In a classical Monte Carlo (UppASD) the cooled state orders at 1.2 K, against 2.2 K in mean field. Since that state isn't the collinear order that was calculated, neither of its temperatures is given as a value.", "The remaining notes are on the crystal's structure and ground state.", "The magnetic order is undecided, since the lowest states are too close to rank with confidence.", "The gap depends on the order: in r²SCAN and on the same k-points, another state, with opposed spins and no net moment, has a gap that is 0.06 eV wider.", "Without a U, the gap in r²SCAN of a compound with moments on an open d shell can be several times too narrow."]}, "run_times": {"this_property": ["r²SCAN single point, 3 runs (spin-polarised): from 21 s (22 atoms, 24 k-points) to 36 s (44 atoms, 12 k-points) on 4 vCPUs (AMD EPYC), summing to 79 s.", "r²SCAN single point, 10 runs (44 atoms, spin-polarised): from 10 s (12 k-points) to 23 s (16 k-points) on 16 vCPUs (AMD EPYC), summing to 2.5 min.", "UppASD, classical Heisenberg Monte Carlo temperature scan with the model's ground state (2 spins and 6 couplings per cell, supercells of some thousands of spins): 30 s on 16 vCPUs (Intel Xeon).", "Together these used 54 vCPU-minutes."]}}